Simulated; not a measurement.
{"film": "amorphous In–Ga–Zn oxide (In:Ga:Zn = 1:1:2)", "defect": "an oxygen vacancy", "method": "Plane-wave PAW DFT in VASP 6.6.1, with the potentials In_d, Ga_d_GW, Zn, O and H, at 450 eV, in a periodic amorphous cell of about 72 metal atoms, made self-consistent at the one k-point (¼, ¼, ¼). Each run begins with a rough one in PBEsol, which in a charged cell gives a BRMIX warning, as it starts from neutral atoms. Every run is a single point at a structure that r²SCAN relaxed in our DFT code, in a cell that a learned potential had quenched. A defect's structure is a minimum from a search about one site. It needn't be the lowest there, nor its charge the stable one. The cell has one defect for about 100 O, and a uniform background cancels any charge. Its O are matched to the perfect film's by the least movement, which also names any vacant site, and a distance from the defect is from the nearest of that site and its H. r²SCAN and LAK are meta-GGAs, and HSE06 is a screened hybrid. A shift is a core electron's binding energy, as XPS sees it, less its element's mean in the perfect cell. An initial-state shift has no hole, and is that of the depth of r²SCAN's 1s level, for the metals too. A shift with the hole comes from the cost in total energy of taking an electron from one atom's O 1s, In 3d, Ga 2p or Zn 2p shell and out of the cell, while the valence electrons relax, without spin, and the atoms and the other core electrons are held. That cost less the 1s level's depth is set against its mean over eight O, or two atoms of that metal, drawn at random from the perfect cell, and the difference is added to the initial-state shift. A defect's cell is aligned with the perfect one on the levels of the half of the atoms that lie furthest from the defect. The atoms described are any hydroxyl's O, the nearest metal to any H on metal and, where electrons are trapped, the nearby metal or pair of metals whose spheres gain most s electrons in r²SCAN. Beside an H, those must also match the metals that hold the electrons in our DFT code. If that leaves no O or no metal, the most changed one is added, which is that within 4 Å whose 1s level the defect moves most, up or down. In, Ga and Zn count as bonded to O within 2.65, 2.35 and 2.5 Å, and to H within 2.45, 2.2 and 2.25, and H to O within 1.3.", "film's_making": "The film is modelled by 8 cubic, periodic and stoichiometric cells of 162 atoms, with no surface and no hydrogen of their own. A learned potential cooled each from a melt, at 30 K/ps from 1,900 to 700 K, at no pressure. Most compositions were cooled more slowly, but those like this one then tend to crystallise. r²SCAN relaxed the cells to zero pressure, though a cube keeps a shear stress of about 1 GPa, and aged them: it put a vacancy (neutral, and +2) or a proton at each O, or a hydride beside each metal atom, relaxed, undid that and relaxed again, and kept any form that was over 0.04 eV lower with no O–O or metal–metal bond. A wider search can still find lower ones. A sputtered or ALD film isn't made so, and its structure may differ.", "known_errors": "An initial-state shift can have the wrong sign beside a defect: in our first 450 or so defects, r²SCAN's hole added 0.4 to 1.0 eV at a hydroxyl, and took 0.3 to 1.0 eV from a metal with trapped electrons, 0.2 ± 0.1 from a hydride's metal and 0.1 ± 0.2 from an O beside a vacancy. Beside a charged defect that was alone, with no free carriers, the shifts would be roughly 0.2 eV higher for each positive charge and lower for each negative one, which can be 100% of them, and that isn't added. The few drawn atoms leave the zero of the shifts with a hole unsure by about 0.04 eV, or 8% of a shift of 0.5 eV. In five defects' cells, a cutoff of 600 eV or four k-points moved r²SCAN's shifts by at most 0.01 eV, or 2% of their mean size. Between gases, such shifts were within about 5% of those of PySCF with all electrons, though each metal had only two or three gases. No larger cell was tried, and no second code has repeated a film.", "lab_check": "Against hydroxyls' measured O 1s shifts in eight crystalline hydroxides and oxyhydroxides, r²SCAN's were 14% (0.16 eV) off on average, mostly too small, which passes our bar of 25%. LAK's and HSE06's were 12% off. In amorphous InGaZnO₄, ZnGa₂O₄ and ZnAl₂O₄, seven separations of O 1s from a metal's line, less the same in that metal's own oxide, were 92% (0.23 eV) off in r²SCAN, which misses that bar, though the sources themselves scatter by 0.1 to 0.3 eV. The shifts of metal–metal bonds in GaSe and InSe had the right sign and were 33% too small, but are too few for a test. No shift at a vacancy or a hydride was checked.", "series": "XPS shifts: oxygen vacancies in amorphous In–Ga–Zn oxide (In:Ga:Zn = 1:1:2)", "cell": {"name": "cell 8, site 79", "atoms_with_no_defect": "In18 Ga18 Zn36 O90", "side_Å": 12.73, "film's_density_g/cm³": 5.67}, "charge": "0", "metals_about_the_vacant_site_in_the_perfect_film": "Ga2Zn", "atoms_within_4_Å_of_the_defect_or_described_below,_by_their_numbers_in_this_cell,_xyz_in_Å": "the vacant site: 0.00 0.00 0.00; Zn 68: -1.16 -0.20 0.91; O 118: 0.43 0.74 1.45; Ga 20: -0.68 -1.06 -1.35; Ga 31: 1.46 1.55 0.11; O 131: 0.64 -0.32 -2.66; O 91: 0.64 2.46 -1.22; O 152: 0.17 -2.71 -1.10; O 159: 2.88 0.67 -0.64; Zn 63: 2.31 -0.86 -1.82; O 88: -2.59 1.05 1.48; O 139: -2.01 -1.76 1.72; Zn 57: 1.43 -2.95 0.39; Zn 64: 0.62 1.63 -2.97; O 84: -2.49 -1.45 -1.95; Ga 30: 0.99 1.98 2.72; O 95: -2.68 2.22 -0.95; In 7: -3.45 0.30 -1.13; O 146: 0.52 -2.94 2.12; O 93: 2.10 2.70 1.43; O 134: 2.96 -2.30 -0.71; Zn 70: 3.76 -0.91 0.56", "about_this_form": ["In r²SCAN this form's highest filled level lies 0.3 to 0.7 eV under the conduction edge. ", "The film doesn't go back once this defect is undone, so its changes include a lasting rearrangement."], "atoms": [{"line": "O 1s of atom 93", "is": "the most changed O within 4 Å", "neighbours_(and_how_many_O_each_metal_has)": "Ga at 1.85 Å (4 O), Ga at 1.87 Å (4 O), Zn at 1.89 Å (4 O)", "from_the_defect_Å": 3.71, "in_the_perfect_film": "Ga at 1.82 Å (4 O), Ga at 1.86 Å (4 O), Zn at 1.98 Å (4 O)", "moved_from_there_Å": 0.5, "initial-state_shift_in_r²SCAN_eV": -0.1, "of_which_the_change_from_the_perfect_film_eV": -0.66, "shift_with_the_hole_eV": {"r²SCAN": 0.31, "LAK": 0.32, "HSE06": 0.32}}, {"line": "Ga 2p of atom 20", "is": "a metal with a share of the trapped electrons", "neighbours": "O at 1.86, 1.94 and 2.00 Å; nearest metal Zn at 2.47 Å", "from_the_defect_Å": 1.85, "in_the_perfect_film": "O at 1.82, 1.88, 1.88 and 1.90 Å; nearest metal Zn at 2.92 Å", "moved_from_there_Å": 0.24, "s_electrons_gained_in_r²SCAN": 0.15, "initial-state_shift_in_r²SCAN_eV": 0.11, "of_which_the_change_from_the_perfect_film_eV": -0.26, "shift_with_the_hole_eV": {"r²SCAN": -0.52, "LAK": -0.55, "HSE06": -0.57}}, {"line": "Zn 2p of atom 68", "is": "a metal with a share of the trapped electrons", "neighbours": "O at 1.93, 1.95 and 1.98 Å; nearest metal Ga at 2.47 Å", "from_the_defect_Å": 1.49, "in_the_perfect_film": "O at 1.90, 1.91, 1.99 and 2.03 Å; nearest metal Ga at 3.22 Å", "moved_from_there_Å": 0.8, "s_electrons_gained_in_r²SCAN": 0.07, "initial-state_shift_in_r²SCAN_eV": 0.19, "of_which_the_change_from_the_perfect_film_eV": 0.63, "shift_with_the_hole_eV": {"r²SCAN": -0.53, "LAK": -0.67, "HSE06": -0.63}}], "other_atoms_within_4_Å": {"columns": "the atom (and its neighbours), its distance from the defect in Å, its initial-state shift in r²SCAN, and the change in that from the perfect film, in eV", "rows": ["O 118 (Ga2Zn) 1.69 -0.02 0.15", "Ga 31 (4 O) 2.13 -0.14 -0.16", "O 131 (GaZn3) 2.75 0.45 -0.12", "O 91 (InGaZn) 2.82 -0.03 0.06", "O 152 (GaZn2) 2.93 -0.27 -0.12", "O 159 (GaZn3) 3.02 0.23 0.08", "Zn 63 (4 O) 3.07 -0.12 0.00", "O 88 (Ga2Zn) 3.16 0.04 -0.18", "O 139 (GaZn2) 3.18 -0.39 -0.11", "Zn 57 (5 O) 3.30 -0.33 0.01", "Zn 64 (4 O) 3.44 -0.27 -0.07", "O 84 (InGa2) 3.48 0.18 -0.60", "Ga 30 (4 O) 3.51 -0.01 0.06", "O 95 (InGaZn) 3.61 -0.45 -0.18", "In 7 (4 O) 3.64 0.31 -0.13", "O 146 (Ga2Zn) 3.66 -0.22 -0.03", "O 134 (Zn4) 3.82 -0.29 -0.01", "Zn 70 (5 O) 3.91 -0.37 -0.12"]}, "initial-state_shifts_in_r²SCAN_of_the_cell's_89_O": {"mean_change_from_the_perfect_film_of_the_12_within_4_Å_eV": -0.14, "greatest_eV": {"here": 1.1, "at_the_same_sites_in_the_perfect_film": 0.78}, "number_over_+0.8_eV": {"here": 2, "at_the_same_sites_in_the_perfect_film": 0}}, "mean_seconds_for_one_hole_on_16_vCPUs,_with_the_last_two_starting_from_r²SCAN's_orbitals": {"the start in PBEsol": 220, "r²SCAN": 369, "LAK": 372, "HSE06": 2373}, "run_times": ["r²SCAN ground state, with core levels and field gradients, in VASP, 2 runs (161 to 162 atoms): 724 to 813 s each on 16 vCPUs (AMD EPYC).", "single points with a core hole in r²SCAN, then LAK, then HSE06, in VASP, 3 runs (161 atoms): 3,062 to 3,864 s each on 16 vCPUs (AMD EPYC, Intel Xeon).", "LAK ground state, with core levels and field gradients, in VASP (161 atoms): 758 s on 16 vCPUs (AMD EPYC).", "HSE06 ground state, with core levels and field gradients, in VASP (161 atoms): 2,011 s on 16 vCPUs (Intel Xeon)."]}